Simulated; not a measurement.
{"formula": "BeO", "crystal": "BeO", "space_group": "P6_3mc", "property": "how much a point defect lowers the lattice thermal conductivity", "of": {"defect": "H between the atoms", "charge": -1, "unpaired_electrons": 0, "masses_amu": {"H": 1.0}, "1e20_per_cm3_as_percent_of_the_atoms": 0.069}, "series": ["Defects between the atoms in BeO, at a charge of −1, as scatterers of heat", "H between the atoms in BeO, at each charge, as a scatterer of heat", "H between the atoms in different crystals, at a charge of −1, as a scatterer of heat"], "method": {"programs": "VASP 6.6.1 for the forces, phono3py 4.13 for three-phonon scattering and the Boltzmann equation, FourPhonon 1.3 for four-phonon scattering, and our own scripts for the sum over the three lowest branches, isotope scattering (by Tamura's formula), relaxations, force constants and T-matrix", "steps": ["The defect's spin and starting structure were taken from a separate search of ours in VASP, among several structures. By that search's energies in r²SCAN, set against HSE06's band edges, this is its stable charge for Fermi levels from 5.54 to 9.56 eV above the valence-band top, in a gap of 9.56 eV.", "It was relaxed in r²SCAN in supercells of 72 and 192 sites, and from r²SCAN's structure in HSE06 and in PBEsol in 72, each at that method's own lattice constants, in a uniform background charge. Since one k-point can distort a defect in the small supercell, r²SCAN relaxed it there with 3 symmetric ones, and the force that one alone then leaves was taken out of the other two methods' relaxations. Its distances and stretching constants are given for the large supercell in r²SCAN, and for the small one in the other two.", "In each of those, force constants were calculated for the guest and its first neighbours, and for any far-moved or spin-bearing atoms and their neighbours, by moves of ±0.02 Å, with symmetry used for equivalent atoms. In r²SCAN's small supercell that was done for the nearest 13 atoms, out to about the second neighbours, and every method takes the outer ones' part from there. HSE06 and PBEsol take the change from the small supercell to the large one from r²SCAN. Further out, to about 7 Å, the change in the force constants comes from the defect's strain and the pure crystal's third-order constants.", "Each phonon's rate of scattering is the T-matrix's, which holds to all orders for one defect in an endless crystal (after Mingo and others, 2010). It's averaged over the defect's orientations, multiplied by the concentration, and added to the phonon's other rates. A rate that is given for a frequency is a weighted mean over the phonons within about 12% of it, each scaled to it as the fourth power (or within about 20% and as the square, for the pure crystal's). So near a sharp resonance it can be far from the rate at that very frequency. Mass and bonds interfere, so their separate parts don't add up to the whole. A resonance here is a frequency at which one scattering channel's phase shift rises through an odd multiple of π/2, where that channel scatters as strongly as it can. It may be sharp or very broad, and is counted only if the shift goes on by at least 0.1π before it falls back. The shifts are found with the crystal's spectrum smoothed over about 0.2% of its highest frequency, so a resonance that needs a sharper feature of that spectrum, such as a flat band's edge, isn't counted. In 200 tests on coarser grids of frequencies and wavevectors, 96% gave the same result within 3%. In the others the lowest resonance moved by up to 60%, or was found on only one grid.", "The pure crystal was relaxed in each method, at 0 K and with no thermal expansion. HSE06's was relaxed in r²SCAN with the hybrid's change in the forces and stress added, as found in a supercell of 72 atoms.", "Its harmonic force constants come from moving each atom by ±0.02 Å, in r²SCAN in a supercell of 192 atoms. HSE06's and PBEsol's are those, plus the method's own difference from r²SCAN in 72 atoms. Each supercell has one k-point, away from Γ, and a cutoff of 420 eV. The dipoles' long-range part has VASP's Born charges in PBEsol, and the electronic permittivity in r²SCAN from our DFT code. It's multiplied by 0.97 in HSE06 and 0.87 in PBEsol, as fitted to their distant force constants.", "Its third- and fourth-order constants were fitted to the forces in small, randomly shaken supercells, in r²SCAN and in PBEsol. HSE06 has no fit of its own. It takes r²SCAN's, with the third order multiplied by 1.06, the ratio of the two methods' cubic forces in one shaken supercell.", "The conductivity is the lattice's alone, with three-phonon, four-phonon and natural isotope scattering, and is a mean over directions unless one is named. Relaxation times were summed over a mesh of 10,625 wavevectors, except in the three lowest branches, which our own script summed over 6,000 distinct ones that crowd towards Γ. There the three- and four-phonon rates are interpolated, with the three-phonon ones near Γ calculated on meshes two and four times as fine. For longer waves than were calculated, both are taken to fall as the square of the frequency. What the full solution of the Boltzmann equation adds to the relaxation times' result was taken from a mesh of 2,025 wavevectors, and the tunnelling between branches was added."], "known_error": "This method missed our pass mark against measurements at 300 K. For 11 impurities that give few free carriers, r²SCAN's added thermal resistivity is typically off by a factor of 1.6, either way, where the mark was 1.5. The worst three are off by 2.5 to 3, and the conductivity itself typically by 22%. Of 21 pairs of their samples that differ clearly, 15 are in the right order. A twelfth impurity gave no result. No oxide or interstitial is in that check. It's much worse for dopants that give free carriers. For five in Si, 3C-SiC and GaN, the measured added resistivity is typically four times r²SCAN's, and can be far more, probably because the carriers' own scattering is left out. So these values aren't those of a crystal with that many free carriers. The change in the force constants is cut off beyond the nearest atoms, in every method alike. Against r²SCAN's own forces for a frozen sound wave, on ten dopants, that put the bonds' part of the scattering off by about 10% in the middle of the acoustic band, and by a typical factor of 1.5 (2.7 at worst) at the lowest frequencies tested, either way. Against published calculations of 12 defects, r²SCAN's added resistivity is within 40% for nine. For three shallow dopants it's about two to four times smaller than theirs, which we haven't explained."}, "results": {"r²SCAN": {"mean_conductivity_at_300_K_without_free_carriers_W_per_m_K": {"pure": 348, "1e17 per cm³": 348, "1e18 per cm³": 344, "1e19 per cm³": 311, "1e20 per cm³": 185, "1e21 per cm³": 70.8}, "defects_per_cm3_that_lower_it_by": {"a tenth": 9.2e+18, "half": 1.2e+20}, "with_1e20_defects_per_cm3": {"fall_at_300_K_percent": 47, "added_thermal_resistivity_at_300_K_m_K_per_kW": 2.5, "conductivity_at_300_K_with_part_of_the_scattering_W_per_m_K": {"the change of the bonds alone, as if the guest had no mass": 186}, "other_conductivities_W_per_m_K": {"across c, at 300 K": {"pure": 346, "with_defects": 181}, "along c, at 300 K": {"pure": 353, "with_defects": 193}, "at 200 K": {"pure": 692, "with_defects": 294}, "at 400 K": {"pure": 228, "with_defects": 142}, "at 600 K": {"pure": 131, "with_defects": 97.3}, "with boundaries that limit free paths to 20 nm, at 300 K": {"pure": 55.0, "with_defects": 43.0}, "with boundaries that limit free paths to 100 nm, at 300 K": {"pure": 155, "with_defects": 91.8}, "with boundaries that limit free paths to 1000 nm, at 300 K": {"pure": 291, "with_defects": 149}}, "below_which_half_of_the_heat_is_carried_by_relaxation_times_at_300_K": {"frequency_THz": {"pure": 11}, "free_path_nm": {"pure": 87}}, "mean_scattering_rates_of_phonons_at_300_K_per_ns": {"3 THz": {"by_the_defects": 0.67, "by_their_bonds_alone": 0.67, "in_the_pure_crystal": 11}, "4 THz": {"by_the_defects": 2.1, "by_their_bonds_alone": 2.1, "in_the_pure_crystal": 22}, "6 THz": {"by_the_defects": 11, "by_their_bonds_alone": 11, "in_the_pure_crystal": 56}, "8 THz": {"by_the_defects": 55, "by_their_bonds_alone": 51, "in_the_pure_crystal": 85}, "12 THz": {"by_the_defects": 120, "by_their_bonds_alone": 110, "in_the_pure_crystal": 73}, "16 THz": {"by_the_defects": 130, "by_their_bonds_alone": 120, "in_the_pure_crystal": 89}}}, "lowest_resonance": {"frequency_THz": 9.3}, "the_guest's_neighbours": [{"to": "3 Be", "distance_Å": 1.43, "stretching_constant_eV_per_Å2": 3.9}, {"to": "3 O", "distance_Å": 2.01, "stretching_constant_eV_per_Å2": 4.8}, {"to": "3 O", "distance_Å": 2.03, "stretching_constant_eV_per_Å2": 5.6}], "principal_stiffnesses_against_moving_that_atom_alone_eV_per_Å2": {"H": [10.2, 15.4, 15.4]}}, "HSE06": {"mean_conductivity_at_300_K_without_free_carriers_W_per_m_K": {"pure": 377, "1e17 per cm³": 377, "1e18 per cm³": 373, "1e19 per cm³": 338, "1e20 per cm³": 203, "1e21 per cm³": 79.0}, "defects_per_cm3_that_lower_it_by": {"a tenth": 9.4e+18, "half": 1.2e+20}, "with_1e20_defects_per_cm3": {"fall_at_300_K_percent": 46, "added_thermal_resistivity_at_300_K_m_K_per_kW": 2.3, "conductivity_at_300_K_with_part_of_the_scattering_W_per_m_K": {"the change of the bonds alone, as if the guest had no mass": 204}, "other_conductivities_W_per_m_K": {"across c, at 300 K": {"pure": 374, "with_defects": 198}, "along c, at 300 K": {"pure": 385, "with_defects": 211}, "at 200 K": {"pure": 749, "with_defects": 327}, "at 400 K": {"pure": 249, "with_defects": 155}, "at 600 K": {"pure": 146, "with_defects": 107}, "with boundaries that limit free paths to 20 nm, at 300 K": {"pure": 56.8, "with_defects": 44.8}, "with boundaries that limit free paths to 100 nm, at 300 K": {"pure": 162, "with_defects": 97.8}, "with boundaries that limit free paths to 1000 nm, at 300 K": {"pure": 312, "with_defects": 162}}, "below_which_half_of_the_heat_is_carried_by_relaxation_times_at_300_K": {"frequency_THz": {"pure": 11}, "free_path_nm": {"pure": 92}}, "mean_scattering_rates_of_phonons_at_300_K_per_ns": {"3 THz": {"by_the_defects": 0.59, "by_their_bonds_alone": 0.59, "in_the_pure_crystal": 12}, "4 THz": {"by_the_defects": 1.9, "by_their_bonds_alone": 1.9, "in_the_pure_crystal": 22}, "6 THz": {"by_the_defects": 9.5, "by_their_bonds_alone": 9.3, "in_the_pure_crystal": 51}, "8 THz": {"by_the_defects": 43, "by_their_bonds_alone": 40, "in_the_pure_crystal": 75}, "12 THz": {"by_the_defects": 110, "by_their_bonds_alone": 110, "in_the_pure_crystal": 73}, "16 THz": {"by_the_defects": 120, "by_their_bonds_alone": 110, "in_the_pure_crystal": 85}}}, "lowest_resonance": {"frequency_THz": 9.6}, "the_guest's_neighbours": [{"to": "3 Be", "distance_Å": 1.43, "stretching_constant_eV_per_Å2": 3.8}, {"to": "3 O", "distance_Å": 2.0, "stretching_constant_eV_per_Å2": 5.0}, {"to": "3 O", "distance_Å": 2.03, "stretching_constant_eV_per_Å2": 5.6}], "principal_stiffnesses_against_moving_that_atom_alone_eV_per_Å2": {"H": [10.3, 15.6, 15.6]}}, "PBEsol": {"mean_conductivity_at_300_K_without_free_carriers_W_per_m_K": {"pure": 366, "1e17 per cm³": 366, "1e18 per cm³": 362, "1e19 per cm³": 331, "1e20 per cm³": 205, "1e21 per cm³": 82.1}, "defects_per_cm3_that_lower_it_by": {"a tenth": 1e+19, "half": 1.4e+20}, "with_1e20_defects_per_cm3": {"fall_at_300_K_percent": 44, "added_thermal_resistivity_at_300_K_m_K_per_kW": 2.2, "conductivity_at_300_K_with_part_of_the_scattering_W_per_m_K": {"the change of the bonds alone, as if the guest had no mass": 206}, "other_conductivities_W_per_m_K": {"across c, at 300 K": {"pure": 362, "with_defects": 200}, "along c, at 300 K": {"pure": 376, "with_defects": 213}, "at 200 K": {"pure": 738, "with_defects": 337}, "at 400 K": {"pure": 241, "with_defects": 154}, "at 600 K": {"pure": 140, "with_defects": 105}, "with boundaries that limit free paths to 20 nm, at 300 K": {"pure": 55.7, "with_defects": 44.1}, "with boundaries that limit free paths to 100 nm, at 300 K": {"pure": 158, "with_defects": 96.5}, "with boundaries that limit free paths to 1000 nm, at 300 K": {"pure": 301, "with_defects": 161}}, "below_which_half_of_the_heat_is_carried_by_relaxation_times_at_300_K": {"frequency_THz": {"pure": 10}, "free_path_nm": {"pure": 91}}, "mean_scattering_rates_of_phonons_at_300_K_per_ns": {"3 THz": {"by_the_defects": 0.63, "by_their_bonds_alone": 0.63, "in_the_pure_crystal": 12}, "4 THz": {"by_the_defects": 1.9, "by_their_bonds_alone": 1.9, "in_the_pure_crystal": 22}, "6 THz": {"by_the_defects": 9.5, "by_their_bonds_alone": 9.3, "in_the_pure_crystal": 49}, "8 THz": {"by_the_defects": 38, "by_their_bonds_alone": 36, "in_the_pure_crystal": 70}, "12 THz": {"by_the_defects": 120, "by_their_bonds_alone": 120, "in_the_pure_crystal": 74}, "16 THz": {"by_the_defects": 120, "by_their_bonds_alone": 110, "in_the_pure_crystal": 94}}}, "lowest_resonance": {"frequency_THz": 10}, "the_guest's_neighbours": [{"to": "3 Be", "distance_Å": 1.45, "stretching_constant_eV_per_Å2": 3.7}, {"to": "3 O", "distance_Å": 2.0, "stretching_constant_eV_per_Å2": 4.6}, {"to": "3 O", "distance_Å": 2.04, "stretching_constant_eV_per_Å2": 5.0}], "principal_stiffnesses_against_moving_that_atom_alone_eV_per_Å2": {"H": [9.5, 14.5, 14.5]}}}, "agreement": "At 300 K, 1e20 of these defects per cm³ lower the mean conductivity by 47% in r²SCAN, 46% in HSE06 and 44% in PBEsol. So the methods agree closely on the added resistivity, whose largest value is 1.17 times the smallest. The lowest resonance is at 9.3 THz in r²SCAN, 9.6 THz in HSE06 and 10 THz in PBEsol.", "structure": {"host": {"cell_in_Å": {"r²SCAN": {"a": 2.693, "c": 4.374}, "HSE06": {"a": 2.684, "c": 4.36}, "PBEsol": {"a": 2.694, "c": 4.376}}, "sites_in_r²SCAN": [["Be", "2b", 0.3333, 0.6667, 0.0001], ["O", "2b", 0.3333, 0.6667, 0.3779]], "starting_structure": "a measured one from the Crystallography Open Database"}, "the_guest's_place_in_r²SCAN_as_fractions_of_the_cell": [0.0, 0.0, 0.12], "nearby_atoms_in_r²SCAN_in_Å_from_the_guest_with_x_along_a_and_y_in_the_plane_of_a_and_b": [["H", 0.0, 0.0, 0.0], ["Be", 1.17, -0.67, -0.48], ["Be", 0.0, 1.35, -0.48], ["Be", -1.17, -0.67, -0.48], ["O", 1.39, -0.8, 1.22], ["O", 0.0, 1.6, 1.22], ["O", -1.39, -0.8, 1.22], ["O", 1.45, 0.84, -1.16], ["O", 0.0, -1.67, -1.16], ["O", -1.45, 0.84, -1.16], ["Be", 0.0, -1.55, 1.69], ["Be", -1.34, 0.78, 1.69], ["Be", 1.35, 0.78, 1.69]]}, "notes": {"on all the methods": ["These values are for this defect alone, spread at random, with no clusters or precipitates. The higher concentrations may be far more than the crystal can dissolve.", "A charged defect comes with free carriers or with other defects that balance its charge, and their own scattering is left out, as is any heat that carriers conduct. For a shallow dopant, the free carriers can scatter more than the dopant does.", "The charge's pull on the ions is included only within the supercell. In 16 tests in r²SCAN, carrying it on to 11 Å by Coulomb's law typically raised the added resistivity by about 10% (from −4 to +21%), so it's probably a little low here, unless other charges screen that pull. The rates at the lowest frequencies typically rose by half, and at most nearly threefold, while some others fell. In 56 more tests it moved the lowest resonance by over 10% in about a tenth, and at most by a factor of two.", "Spin–orbit coupling is left out.", "In r²SCAN, the added resistivity at 1e20 per cm³ changes by 0.99% without the finest mesh of wavevectors, by relaxation times, and by under 0.1% if the second neighbours' own force constants come from the strain alone.", "The pure crystal's own force constants and scattering rates were calculated once beforehand, in 112 core-hours, which the runs below leave out.", "VASP prints its BRMIX warning once in a charged cell's first, rough run, since that starts from neutral atoms' density. That one is harmless."]}, "run_times": ["r²SCAN relaxation in VASP (73 atoms): 346 s on 32 vCPUs (AMD EPYC).", "r²SCAN relaxation in VASP, 2 runs (73 to 193 atoms): 41 to 667 s each on 16 vCPUs (AMD EPYC).", "r²SCAN force constants in VASP, 3 runs (73 to 193 atoms): 893 to 1,977 s each on 16 vCPUs (AMD EPYC, Intel Xeon).", "the change in the force constants, and the supercell's stability, 4 runs: 2 s each on 4 vCPUs (AMD EPYC, Intel Xeon).", "the T-matrix, and the Boltzmann equation in phono3py, 3 runs: 187 to 252 s each on 16 vCPUs (AMD EPYC).", "the scattering's phase shifts, for any resonances, 3 runs: 53 to 76 s each on 16 vCPUs (AMD EPYC).", "HSE06 relaxation in VASP (73 atoms): 194 s on 16 vCPUs (AMD EPYC).", "HSE06 force constants in VASP (73 atoms): 1,345 s on 16 vCPUs (AMD EPYC).", "PBEsol relaxation in VASP (73 atoms): 54 s on 16 vCPUs (AMD EPYC).", "PBEsol force constants in VASP (73 atoms): 382 s on 16 vCPUs (AMD EPYC)."]}